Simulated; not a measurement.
{"formula": "Cs2PuAs2O6", "space_group": "C2/m", "property": "one free layer's structure and bands, and the energy to peel it off the crystal", "method": {"name": "r²SCAN+rVV10, with HSE06 for the gap that is marked so", "program": "dft", "known_error": "Layers with moments or a Hubbard U are all but untested against measurement, and in our tests of r²SCAN+rVV10 on others its exfoliation energies lay within the wide scatter of measurements for three crystals and 35% under the one measurement for a fourth, the gaps of 11 monolayers were on average a fifth narrower than tunnelling spectra give on a substrate (which itself narrows them), and the ionisation energies of three dichalcogenides were within 0.15 eV of the usual values on a substrate, so that with the narrow gaps their affinities came out 0.4 to 0.6 eV too large, while wide-gap BN's ionisation energy was 1.5 eV too small. Those tests were all without HSE06."}, "notes": ["Here k is in the reciprocal vectors of the layer's cell.", "The f electrons may fill other orbitals in each run in HSE06 or with spin–orbit coupling, which isn't checked, so those gaps are less sure.", "The layer's other figures leave out spin–orbit coupling.", "The free layer keeps the order of spins that it has within the crystal, though the crystal as a whole is antiferromagnetic, and no other was tried.", "The layer was relaxed with about 14 Å of vacuum between its images, keeping its symmetry, and wasn't tested for distortions or unstable vibrations. Its cell is converged to about 0.3% by its stress, with any steps made between relaxations in fixed cells.", "The space group and the ground state are the bulk crystal's, as are the sizes of the errors in the later notes, though their warnings about the method hold for the layer too.", "The remaining notes are on the crystal's structure and ground state.", "A partly filled 5f shell has several states in r²SCAN, and a calculation can end in one that is up to 0.1 eV per atom above the lowest, with another gap and another ranking of the magnetic orders.", "r²SCAN puts the filled 5f levels of plutonium too high and the empty ones too low, so the real gap may be much wider than r²SCAN's, as it was by 1.5 to 2 eV in our tests of three dioxides.", "With spin–orbit coupling a gap in r²SCAN+rVV10 is usually too narrow, so it needn't be nearer the real one than the gap without.", "r²SCAN+rVV10 can choose the wrong magnetic order, or give one to a crystal that really has none."], "caution": "Some of these results are doubtful; see the notes after them.", "values": {"exfoliation_energy_meV_per_Å2": 9.2, "exfoliation_energy_meV_per_atom": 27, "exfoliation_energy_from_a_better_stacking_meV_per_Å2": 11.3, "layer_band_gap_eV": 1.19, "layer_gap_is_direct": null, "layer_least_direct_gap_within_one_spin_eV": 1.22, "layer_least_direct_gap_at": "k = (0.5, −0.5)", "layer_band_gap_hse06_eV": 2.77, "layer_band_gap_with_spin_orbit_eV": 1.03, "layer_ionisation_energy_eV": 4.41, "layer_electron_affinity_eV": 3.22, "layer_magnetic_order": "ferromagnetic", "layer_net_moment_μB_per_formula_unit": 4.0, "layer_thickness_between_outermost_nuclei_Å": 3.93, "layer_strain_when_freed_percent": {"least": -0.3, "greatest": 0.1}, "layer_spacing_in_the_crystal_Å": 7.11, "shortest_contact_between_layers_Å": 3.7}, "structure": {"free_layer": {"layer_group_in_its_standard_setting": "c2/m11", "cell": {"a": 6.039, "b": 6.039, "gamma": 119.75}, "columns": ["element", "x", "y", "height_Å", "moment_within_its_sphere_μB"], "atoms": [["Cs", 0.6677, 0.3323, -1.814, 0.0], ["Cs", 0.3323, 0.6677, 1.814, 0.0], ["Pu", 0.0, 0.0, 0.0, -3.58], ["As", 0.3346, 0.6654, -1.963, 0.0], ["As", 0.6654, 0.3346, 1.963, 0.0], ["O", 0.1839, 0.3619, -1.195, 0.01], ["O", 0.6381, 0.8161, -1.195, 0.01], ["O", 0.1836, 0.8164, -1.145, 0.02], ["O", 0.8164, 0.1836, 1.145, 0.02], ["O", 0.3619, 0.1839, 1.195, 0.01], ["O", 0.8161, 0.6381, 1.195, 0.01]], "relaxed_in": "r²SCAN+rVV10"}, "bulk_crystal": {"cell": {"a": 10.482, "b": 6.053, "c": 8.9, "beta": 127.01}, "sites": [["Cs", "4i", 0.2073, 0, 0.7499], ["Pu", "2a", 0, 0, 0], ["As", "4i", 0.4758, 0, 0.2761], ["O", "4i", 0.2659, 0, 0.1568], ["O", "8j", 0.0016, 0.2718, 0.8306]], "relaxed_in": "r²SCAN+rVV10", "starting_structure": "a calculated one from the Alexandria database"}}, "ground_state": {"method": "r²SCAN+rVV10", "program": "dft", "energy_above_hull_meV_per_atom": 84, "magnetic_order": "antiferromagnetic", "kind_of_order_is_decided_in_this_method": false}, "notes_on_the_results": {"notes": ["By an estimate from runs of rigid layers, the crystal would gain 2.1 meV/Å² by sliding its layers to another stacking.", "The layer's gap comes out indirect, with its valence top at k = (0.5, 0) and its conduction bottom at k = (0.5, −0.5), but by under 0.1 eV, too little for the method to settle.", "In HSE06, by the DFT code, at the same positions and without spin–orbit coupling, the layer's gap is 2.77 eV. The crystal's gap in HSE06 is 2.63 eV.", "In the DFT code's r²SCAN+rVV10, the layer's gap is 1.03 eV with spin–orbit coupling and 1.19 eV without. The run with the coupling was started with the spins along the layer's normal.", "The layer keeps about the crystal's gap, which suggests that its f electrons fill the same orbitals. If they don't, the exfoliation energy may be far off.", "The shortest contact between the crystal's layers is As–As, which may be partly a chemical bond, unlike those in the van der Waals crystals of our tests.", "The remaining notes are on the crystal's structure and ground state.", "The ground state's moments on plutonium are the spins alone, without the orbital moments that spin–orbit coupling brings. The real moments on plutonium, and their order, may be quite different, or they may vanish.", "The magnetic order is undecided, since the lowest states are too close to rank with confidence.", "The gap depends on the order: in r²SCAN+rVV10 and on the same k-points, another state, with a net moment of 4.0 μB per formula unit, has a gap that is 0.06 eV narrower."]}, "run_times": {"this_property": ["r²SCAN+rVV10 single point, 38 runs (22 atoms, 32 k-points, spin-polarised): 45 s to 23 min each on 16 vCPUs, summing to 3.0 h.", "r²SCAN+rVV10 single point, 2 runs (11 atoms, 16 k-points, spin-polarised, cell with vacuum): 90 s to 3.8 min each on 4 vCPUs.", "r²SCAN+rVV10 relaxation in a fixed cell, 4 runs (11 atoms, 16 k-points, spin-polarised, cell with vacuum): from 89 s (5 steps) to 2.8 min (6 steps) on 16 vCPUs, summing to 8.7 min.", "r²SCAN+rVV10 single point with band energies, 7 runs (11 atoms, spin-polarised, cell with vacuum): from 56 s (12 k-points, bands at 12 k-points) to 1.9 min (16 k-points, bands at 46 k-points) on 16 vCPUs (Intel Xeon), summing to 10 min.", "HSE06 single point with band energies, 2 runs (spin-polarised): 12 min (11 atoms, 12 k-points, bands at 2 k-points, cell with vacuum) and 45 min (22 atoms, 24 k-points, bands at 1 k-point) on 16 vCPUs (Intel Xeon).", "HSE06 single point with band energies, 2 runs (spin-polarised): 4.8 min (11 atoms, 12 k-points, bands at 2 k-points, cell with vacuum) and 11 min (22 atoms, 24 k-points, bands at 1 k-point) on 32 vCPUs (AMD EPYC).", "PBEsol+U single point, 4 runs (9 k-points, spin-polarised): from 8 s (11 atoms, cell with vacuum) to 41 s (22 atoms) on 4 vCPUs, summing to 81 s.", "PBEsol+U search for the lowest filling of the orbitals, 2 runs (9 k-points, spin-polarised, light settings): 22 s (11 atoms, cell with vacuum) and 2.7 min (22 atoms) on 4 vCPUs.", "r²SCAN+rVV10+SOC single point with band energies, 2 runs (11 atoms, 12 k-points, cell with vacuum): 6.2 min (bands at 12 k-points) and 28 min (with a search for the band edges over many further k-points) on 16 vCPUs (Intel Xeon).", "Together these used 86 vCPU-hours."]}}